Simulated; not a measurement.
{"formula": "La4Ru2Ag", "space_group": "P1", "property": "electric field gradients and quadrupole couplings", "method": {"name": "r²SCAN", "program": "dft", "known_error": "In our tests on 74 crystals, 83 quadrupole couplings of various elements lay typically 10% from the measured ones, and within 25% four times in five, though small ones can be far off."}, "notes": ["The gradients are for atoms at rest. Vzz is the tensor's principal value of largest size. A coupling is the size of eQVzz/h, for the isotope's tabulated quadrupole moment Q (Stone, IAEA, INDC(NDS)-0833, 2021). A site's number counts its element's sites in the structure's order."], "caution": "Some of these results are doubtful; see the notes after them.", "structure": {"cell": {"a": 7.43, "b": 7.572, "c": 7.649, "alpha": 69.85, "beta": 84.9, "gamma": 76.87}, "sites": [["La", "1a", 0, 0, 0], ["La", "1a", 0.011, 0.4716, 0.0507], ["La", "1a", 0.3932, 0.6392, 0.6981], ["La", "1a", 0.4061, 0.1715, 0.5795], ["La", "1a", 0.5011, 0.1663, 0.0447], ["La", "1a", 0.5415, 0.641, 0.1588], ["La", "1a", 0.8414, 0.8031, 0.5696], ["La", "1a", 0.8646, 0.2898, 0.5558], ["Ru", "1a", 0.1494, 0.3592, 0.7527], ["Ru", "1a", 0.6974, 0.8724, 0.854], ["Ru", "1a", 0.6915, 0.4666, 0.8552], ["Ru", "1a", 0.7788, 0.2411, 0.2755], ["Ag", "1a", 0.1584, 0.604, 0.3626], ["Ag", "1a", 0.1773, 0.0034, 0.3561]], "relaxed_in": "r²SCAN", "starting_structure": "a calculated one from the Alexandria database"}, "values": {"sites": {"La1": {"Vzz_1e21_V_per_m2": -3.9, "asymmetry": 0.98, "isotope": "139La", "quadrupole_coupling_size_MHz": 19.4, "highest_NQR_line_MHz": 3.73}, "La2": {"Vzz_1e21_V_per_m2": 9.03, "asymmetry": 0.68, "Vzz_axis": "at 44° to its shortest bond (to Ru)", "isotope": "139La", "quadrupole_coupling_size_MHz": 45.0, "highest_NQR_line_MHz": 9.16}, "La3": {"Vzz_1e21_V_per_m2": 10.8, "asymmetry": 0.47, "Vzz_axis": "at 16° to its shortest bond (to Ru)", "isotope": "139La", "quadrupole_coupling_size_MHz": 53.8, "highest_NQR_line_MHz": 11.3}, "La4": {"Vzz_1e21_V_per_m2": 5.46, "asymmetry": 0.88, "Vzz_axis": "at 31° to its shortest bond (to Ru)", "isotope": "139La", "quadrupole_coupling_size_MHz": 27.2, "highest_NQR_line_MHz": 5.34}, "La5": {"Vzz_1e21_V_per_m2": 6.72, "asymmetry": 0.78, "Vzz_axis": "at 44° to its shortest bond (to Ru)", "isotope": "139La", "quadrupole_coupling_size_MHz": 33.5, "highest_NQR_line_MHz": 6.7}, "La6": {"Vzz_1e21_V_per_m2": -6.24, "asymmetry": 0.84, "Vzz_axis": "at 68° to its shortest bond (to Ru)", "isotope": "139La", "quadrupole_coupling_size_MHz": 31.1, "highest_NQR_line_MHz": 6.16}, "La7": {"Vzz_1e21_V_per_m2": -12.2, "asymmetry": 0.93, "Vzz_axis": "at 88° to its shortest bond (to Ru)", "isotope": "139La", "quadrupole_coupling_size_MHz": 60.9, "highest_NQR_line_MHz": 11.8}, "La8": {"Vzz_1e21_V_per_m2": 22.5, "asymmetry": 0.25, "Vzz_axis": "at 13° to its shortest bond (to Ru)", "isotope": "139La", "quadrupole_coupling_size_MHz": 112, "highest_NQR_line_MHz": 23.9}, "Ru1": {"Vzz_1e21_V_per_m2": 10.9, "asymmetry": 0.87, "isotope": "101Ru", "quadrupole_coupling_size_MHz": 122, "highest_NQR_line_MHz": 32.9}, "Ru2": {"Vzz_1e21_V_per_m2": 11.9, "asymmetry": 0.28, "isotope": "101Ru", "quadrupole_coupling_size_MHz": 133, "highest_NQR_line_MHz": 39.2}, "Ru3": {"Vzz_1e21_V_per_m2": 9.04, "asymmetry": 0.38, "isotope": "101Ru", "quadrupole_coupling_size_MHz": 101, "highest_NQR_line_MHz": 29.4}, "Ru4": {"Vzz_1e21_V_per_m2": -7.97, "asymmetry": 0.89, "isotope": "101Ru", "quadrupole_coupling_size_MHz": 88.6, "highest_NQR_line_MHz": 23.8}, "Ag1": {"Vzz_1e21_V_per_m2": -9.23, "asymmetry": 0.54}, "Ag2": {"Vzz_1e21_V_per_m2": -8.59, "asymmetry": 0.22}}}, "ground_state": {"method": "r²SCAN", "program": "dft", "energy_above_hull_meV_per_atom": 61, "magnetic_order": "none"}, "notes_on_the_results": {"notes": ["At Ru1, Ru2, Ru3, Ru4, Ag1 and Ag2, a coarser mesh of k-points may change the gradient by up to a quarter, or by 0.04 × 10²¹ V/m² where it is small.", "Where the asymmetry is near 1, Vzz's sign and axis say little."]}, "run_times": {"this_property": ["r²SCAN single point with electric field gradients, 2 runs (14 atoms): 1.9 min (252 k-points) and 3.6 min (560 k-points) on 16 vCPUs (Intel Xeon)."]}}